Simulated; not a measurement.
{"fragment": "Al(CH3)2Cl", "formula": "AlC2H6Cl", "face": "RuAl(110)", "about": "Part of a network of reactions for the thermal atomic layer deposition of RuAl on itself. The slab was cut from the crystal at rev-vdW-DF2's lattice (a = 2.993 Å), and is 6.3 Å thick, with its lowest 50% of atoms held and Al and Ru outermost. In rev-vdW-DF2 its surface energy is 42% above that of the lowest face that was tried, (100), at chemical potentials midway between those of the film's equilibria with its two neighbouring solids. In rev-vdW-DF2's tests of this slab with Cl, CO and an adatom, a finer k-mesh than the energies' moved an energy of adsorption by up to 0.007 eV (0.4%), a wider cell (where the site was the same) by 0.01 eV (0.6%), and more held layers by 0.05 eV (2.7%), where the percentages are of those energies' mean size. The clean slab has no moment in rev-vdW-DF2, but r²SCAN+rVV10 has a magnetic state that is 1 meV an atom lower, which isn't used.", "method": "Plane-wave PAW DFT. rev-vdW-DF2 made the structures and vibrations, from starts that learned potentials proposed, and r²SCAN+rVV10, optB88-vdW and RPBE are single points on those structures. optB88-vdW is close kin to rev-vdW-DF2, so their agreement shows little, and RPBE has no dispersion, so it binds large fragments too weakly. A star marks what is adsorbed. Each fragment is alone in its cell on a clean face, where a film that grows is crowded and rough. Energies are electronic, with no zero-point energy unless they say so. The slab is Al32Ru32, with its lowest 32 atoms held, in a cell of 1.01 nm² by 25 Å, with a dipole correction. Its k-mesh is 2×2 shifted for structures and 3×3 for energies, which are extrapolated from a Gaussian smearing of 0.2 eV. Each energy had a search for lower electronic states. rev-vdW-DF2's also tested for a magnet, and the other methods have spin only where it found one. Free molecules and solids were relaxed in rev-vdW-DF2 too, in cells and meshes of their own, and each method has one cutoff for them and the slab. Atoms count as bonded within 1.22 times the sum of their covalent radii plus 0.1 Å, and hollows of different stacking aren't told apart. Wavenumbers are with the slab held still, so by the reduced mass the stretch of a bond to one of its atoms is too low, by up to about half where that atom is much the lighter.", "search": "The learned potential PET-MAD relaxed 112 starts, which were made by bringing the free molecule down onto the face, and as that could put its centre on the slab, 48 more that were docked. It then tried 64 changes to the lowest. Another learned potential relaxed 144 more starts. DFT relaxed 4 of the proposed structures.", "known_errors": ["Against 9 binding energies of H, O and small molecules on Ru, Rh and Ir, derived from measurements, the mean absolute error was 0.33 eV (29% of the mean size) in rev-vdW-DF2, 0.49 (43%) in r²SCAN+rVV10, 0.33 (29%) in optB88-vdW and 0.29 (25%) in RPBE. In rev-vdW-DF2, all of them were too strong. RPBE's error is mostly that of NH₃ and two alkanes, which it binds too weakly or not at all. In rev-vdW-DF2, 7 differences between them of over 0.2 eV (0.61 on average) were 25% off, and 100% had the right sign. So rev-vdW-DF2 missed our pass mark (0.2 eV and 25%, with differences under 50% off and 85% right in sign). Trends between faces are barely tested. No measured case had a halogen, a precursor or a large ligand, or was on Mo or a compound.", "In all 26 whole reactions that were checked against tabulated enthalpies (of metal halides, carbonyls and RuO₄), all four methods put the way from the gaseous precursor to the film too far uphill, by a mean 1.6 to 1.9 eV a molecule (47% to 57% of the mean size). Their spread doesn't show this error, and how it's shared among the steps is unknown.", "A random 75 early fragments were searched again, about three times as hard and from another seed. In rev-vdW-DF2 that found a state over 0.1 eV lower (3% of a mean formation energy) in 6 of them, by at most 0.8 eV. The larger ones among them had had about 50 to 65 starts on PET-MAD, where later ones have 112."], "first_starts_that_became_something_else_on_PET-MAD": {"Al(CH3)* + CH3* + Cl*": 16, "Al(CH3)2* + Cl*": 1}, "adsorption_energy_eV": {"reaction": "Al(CH3)2Cl(g) → Al(CH3)2Cl*", "rev-vdW-DF2": -1.94, "r²SCAN+rVV10": -2.24, "optB88-vdW": -1.89, "RPBE": -0.85, "range": "1.39 eV, 80% of their mean size (0.35 eV without RPBE)", "signs": "agree"}, "formation_energy_eV": {"reaction": "Al(solid) + 2 CH4(g) + HCl(g) → Al(CH3)2Cl* + 1.5 H2(g)", "rev-vdW-DF2": -1.79, "r²SCAN+rVV10": -2.01, "optB88-vdW": -1.96, "RPBE": -0.6, "range": "1.41 eV, 89% of their mean size (0.22 eV without RPBE)", "signs": "agree"}, "desorption": {"about": "Whole, by detailed balance with an ideal gas, assuming that every collision sticks with no barrier, on 15 sites a nm². It may react sooner. The adsorbate's atoms vibrate harmonically on a rigid slab, with imaginary modes and those under 50 cm⁻¹ raised to that, which understates the entropy of what is loosely bound.", "°C": [200, 300, 400], "rev-vdW-DF2_zero_point_change_on_adsorbing_eV": 0.03, "free_energy_of_adsorption_at_10_Pa_eV": {"rev-vdW-DF2": [-0.56, -0.29, -0.02], "r²SCAN+rVV10": [-0.86, -0.59, -0.32], "optB88-vdW": [-0.52, -0.24, 0.03], "RPBE": [0.53, 0.8, 1.07]}, "log10_rate_constant_per_s": {"rev-vdW-DF2": [-2.1, 1.4, 3.7], "r²SCAN+rVV10": [-5.3, -1.3, 1.5], "optB88-vdW": [-1.6, 1.8, 4.1], "RPBE": [9.5, 10.9, 11.9], "range": [14.8, 12.2, 10.4], "range_without_RPBE": [3.7, 3.1, 2.6]}}, "in_rev-vdW-DF2": {"bonded": "Al to 1 Al and 2 Ru; C to 1 Ru; Cl to 1 Ru", "bonds_to_the_slab_Å": {"Al1–Ru(s)": [2.51, 2.73], "Al1–Al(s)": [2.71], "C6–Ru(s)": [2.36], "Cl10–Ru(s)": [2.57]}, "own_bonds_Å": {"Al1–C2": 1.97, "Al1–C6": 2.13, "Al1–H8": 2.02, "Al1–Cl10": 2.25}, "bader_charge_e": 0.1, "bader_charges_e": {"Al1": 2.08, "C2": -0.7, "C6": -0.54, "Cl10": -0.73}, "work_function_eV": {"clean": 4.91, "with_it": 4.76}, "d_band_centre_of_the_bonded_atoms_when_clean_eV": -0.83, "largest_move_of_a_slab_atom_Å": 0.23, "wavenumbers_cm-1": "46 62 75 81 123 128 151 167 176 221 273 357 439 609 621 655 677 694 1175 1240 1366 1392 1394 1431 2756 2919 2990 2994 2997 3048", "poses_and_their_eV_above_it_on_the_structures_mesh": [["Al to 1 Al and 2 Ru; C to 1 Ru; Cl to 1 Ru", 0.0], ["Al to 1 Al and 2 Ru; C to 1 Ru; Cl to 1 Ru", 0.02], ["Al to 2 Al and 1 Ru; Cl to 1 Ru", 0.6]], "structure_Å": "Al1 0.00 0.00 2.16; C2 1.24 -0.89 3.40; H3 0.98 -0.69 4.45; H4 2.27 -0.54 3.24; H5 1.23 -1.98 3.25; C6 -1.94 -0.83 2.48; H7 -2.98 -0.49 2.43; H8 -1.59 -0.26 3.38; H9 -1.91 -1.88 2.79; Cl10 0.08 2.21 2.61; Al(s) 1.29 -0.76 -0.10; Ru(s) 0.49 1.73 0.11; Ru(s) -1.34 -0.80 0.19"}, "doubts": ["Some of these results are doubtful; see the notes after them."], "notes_on_the_results": {"doubts": ["In DFT 1 of its 4 starts didn't stay whole, and the lowest of those became Al(CH3)* + CH3* + Cl*, so this minimum may be a high and short-lived one, whose energy is no guide to how strongly the face binds it."]}, "run_times": ["a search for a fragment's poses with the learned potential PET-MAD (74 atoms): 646 s on 16 vCPUs (AMD EPYC).", "relaxations with a learned potential, and not DFT (74 atoms): 23 s on one shared H100.", "rev-vdW-DF2 relaxation of a slab, 5 runs (64 to 74 atoms): 22 to 590 s each on 16 vCPUs (AMD EPYC, Intel Xeon).", "rev-vdW-DF2 single point on a slab, with a search for lower electronic states, 3 runs (64 to 74 atoms): 15 to 615 s each on 16 vCPUs (AMD EPYC, Intel Xeon).", "r²SCAN+rVV10 single point on a slab, with a search for lower electronic states, 2 runs (64 to 74 atoms): 87 to 202 s each on 16 vCPUs (AMD EPYC, Intel Xeon).", "optB88-vdW single point on a slab, with a search for lower electronic states, 2 runs (64 to 74 atoms): 29 to 47 s each on 16 vCPUs (AMD EPYC).", "RPBE single point on a slab, with a search for lower electronic states, 2 runs (64 to 74 atoms): 24 to 67 s each on 16 vCPUs (AMD EPYC, Intel Xeon).", "rev-vdW-DF2 force constants of an adsorbate by finite differences in the DFT code, 2 runs (74 atoms): 308 to 347 s each on 16 vCPUs (AMD EPYC)."]}